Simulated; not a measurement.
{"formula": "Ti2Pd9Cu", "space_group": "P4/mmm", "property": "relaxed structure and formation energy", "method": {"name": "r²SCAN", "program": "dft", "known_error": "On alloys and other crystals with few anions or none in our tests, it missed measured formation enthalpies by 0.05 eV per atom and volumes by 1.5% on average. Its competing phases and elements may have used any of our builds. Put on one zero, their energies agreed within 0.13 meV per atom in nine of ten, but about one magnetic run in fifty ended in another state."}, "notes": ["A learned potential took the relaxation's first steps, and DFT finished it. No distortion of lower symmetry was looked for, except any that an order of spins or orbitals brings, so the crystal may be unstable against one.", "The hull is built from a list of measured and predicted phases of these elements, in the same method. Most of those were relaxed by a learned potential and then loosely by DFT, which in a few left the potential's cell as it was.", "In our tests the cohesive energies of 22 transition metals missed by 0.4 eV per atom on average, and a compound carries its elements' errors in proportion.", "The states at the Fermi level are averaged over about 0.1 eV.", "A label such as Pd1 counts that element's sites, in the structure's order.", "The formation energy is relative to ω-Ti (lower in r²SCAN than its usual form), fcc Pd (ferromagnetic in r²SCAN, unlike the real metal; the moments lower that metal by about 10 meV per Pd atom) and fcc Cu.", "Our list of phases has no other structure of this formula, so none was compared."], "values": {"formation_energy_eV_per_atom": -0.479, "energy_above_hull_meV_per_atom": 7, "cohesive_energy_eV_per_atom": 4.66, "band_gap_eV": 0.0, "states_at_fermi_level_per_eV_per_atom": 0.57, "unenhanced_sommerfeld_coefficient_mJ_per_K2_per_mol_of_atoms": 1.35, "density_g_per_cm3": 10.59, "volume_Å3_per_atom": 14.6, "magnetic_order": "none", "dimensions_of_bonding": 3, "is_polar": false, "nearest_neighbours_Å": {"Ti–Pd": 2.67, "Pd–Pd": 2.73, "Pd–Cu": 2.75}, "neighbours": {"Ti": "12 Pd (4 at 2.67, 4 at 2.75 and 4 at 2.80 Å) [cuboctahedron]", "Pd1": "4 Cu at 2.75 Å and 8 Pd at 2.75 Å [cuboctahedron]", "Pd2": "8 Pd (4 at 2.73 and 4 at 2.75 Å) and 4 Ti at 2.80 Å [cuboctahedron]", "Pd3": "8 Pd (4 at 2.73 and 4 at 2.74 Å) and 4 Ti at 2.75 Å [cuboctahedron]", "Pd4": "2 Ti at 2.67 Å, 8 Pd (2 at 2.74 and 6 at 2.75 Å) and 2 Cu at 2.75 Å [cuboctahedron]", "Cu": "12 Pd at 2.75 Å [cuboctahedron]"}, "shortest_distances_of_other_pairs_Å": {"Ti–Cu": 3.77, "Ti–Ti": 3.89, "Cu–Cu": 3.89}, "lowest_mixture_of_other_formulas": [{"formula": "TiPd5", "space_group": "Cmmm", "share_of_atoms": 0.562, "formation_energy_eV_per_atom": -0.491, "structure_is_by_analogy": true}, {"formula": "TiPd3", "space_group": "P6_3/mmc", "share_of_atoms": 0.292, "formation_energy_eV_per_atom": -0.658, "structure_is_from": "the Materials Project"}, {"formula": "Pd3Cu4", "space_group": "R-3", "share_of_atoms": 0.146, "formation_energy_eV_per_atom": -0.121, "structure_is_from": "Alexandria"}], "energy_above_that_mixture_meV_per_atom": 7}, "structure": {"cell": {"a": 3.889, "c": 11.58}, "sites": [["Ti", "2g", 0, 0, 0.3259], ["Pd", "1c", 0.5, 0.5, 0], ["Pd", "2e", 0, 0.5, 0.5], ["Pd", "2h", 0.5, 0.5, 0.3346], ["Pd", "4i", 0, 0.5, 0.1685], ["Cu", "1a", 0, 0, 0]], "relaxed_in": "r²SCAN", "before_relaxation": {"source": "a calculated one from the Alexandria database", "space_group": "P4/mmm", "cell": {"a": 3.929, "c": 11.701}, "sites": [["Ti", "2g", 0, 0, 0.3259], ["Pd", "1c", 0.5, 0.5, 0], ["Pd", "2e", 0, 0.5, 0.5], ["Pd", "2h", 0.5, 0.5, 0.3346], ["Pd", "4i", 0, 0.5, 0.1687], ["Cu", "1a", 0, 0, 0]]}}, "notes_on_the_results": {"notes": ["The relaxed crystal is itself among the listed phases, one from Alexandria.", "No lower state came from starting with parallel or opposed spins."]}, "run_times": {"relaxation_and_ground_state": ["The learned potential PET-MAD, first guess at the structure, which DFT may not use (12 atoms): 10 s on 4 vCPUs (Intel Xeon).", "r²SCAN single point, 9 runs (12 atoms): from 13 s (243 k-points, light settings) to 24 s (243 k-points, spin-polarised, light settings) on 4 vCPUs (AMD EPYC), summing to 2.6 min.", "r²SCAN single point, 3 runs (24 atoms, spin-polarised, light settings): from 14 s (100 k-points) to 20 s (128 k-points) on 16 vCPUs, summing to 52 s.", "r²SCAN relaxation (12 atoms, 200 k-points, 6 steps): 9 s on 16 vCPUs (AMD EPYC).", "r²SCAN single point with band energies (12 atoms, 256 k-points, bands at 126 k-points): 15 s on 16 vCPUs (AMD EPYC).", "Together these used 31 vCPU-minutes."]}}